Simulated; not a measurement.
{"formula": "K5AuO2Br2", "space_group": "Pbam", "property": "Mössbauer parameters", "of": {"nucleus": "197Au"}, "method": {"name": "r²SCAN+rVV10", "program": "dft", "known_error": "Those of linear gold(I) were 11 to 38% too small, and those of square-planar gold(III) up to 1.9 mm/s off, most of all where the measured one is near zero."}, "notes": ["Spin–orbit coupling is left out, which can move the gradients at and beside Au. In our tests it moved some heavy elements' by next to nothing, and Bi's in Bi₂Se₃ by over half.", "The line was fitted to shifts from −1.47 to +2.45 mm/s, so one outside that range may be further off.", "The remaining notes are on the crystal's structure and ground state.", "In our tests on compounds of Rh, Ir, Pd, Pt or Au with oxygen or a halogen, the gap in r²SCAN+rVV10 was typically 30 to 50% narrower than HSE06's, which may itself be too wide."], "values": {"sites": {"Au": {"isomer_shift_mm_per_s": null, "quadrupole_splitting_mm_per_s": -6.19, "Vzz_1e21_V_per_m2": -58.3, "asymmetry": 0.08, "Vzz_axis": "towards a neighbouring O"}}}, "structure": {"cell": {"a": 7.007, "b": 13.632, "c": 5.312}, "sites": [["K", "2a", 0, 0, 0], ["K", "4g", 0.1063, 0.2653, 0], ["K", "4h", 0.1784, 0.604, 0.5], ["Au", "2c", 0, 0.5, 0], ["O", "4g", 0.1863, 0.6123, 0], ["Br", "4h", 0.146, 0.8528, 0.5]], "relaxed_in": "r²SCAN+rVV10", "starting_structure": "a guess, made by putting other elements into another crystal's structure, and relaxing or resizing it with learned potentials"}, "ground_state": {"method": "r²SCAN+rVV10", "program": "dft", "energy_above_hull_meV_per_atom": 0, "magnetic_order": "none"}, "notes_on_the_results": {"notes": ["The parameters are for atoms at rest. Velocities are for the γ ray of 77.3 keV. The splitting has the sign of eQVzz, for the ground level's tabulated quadrupole moment Q of +547 mb (Stone, IAEA, INDC(NDS)-0833, 2021).", "At Au the isomer shift comes out as +4.86 mm/s.", "By Löwdin's projections in the DFT code, Au's d orbitals hold 9.53 electrons, and dxy + dx²−y² − (dxz + dyz)/2 − dz² is +0.44, with z along the axis of Vzz. These counts move charge from anions to cations, so they compare only between sites with like neighbours, and to about 0.03 electron. A positive imbalance makes Vzz more positive, but uneven p orbitals, which aren't counted, often outweigh it.", "The isomer shift is against a source in Pt, from the density at the nucleus by a straight line that is fitted to the measured shifts of 12 sites. It misses those by nearly a fifth of their range, so the shift isn't given as a value."]}, "run_times": {"this_property": ["r²SCAN+rVV10 single point with electric field gradients (20 atoms, 80 k-points): 52 s on 4 vCPUs (Intel Xeon).", "r²SCAN+rVV10 single point (20 atoms, 80 k-points): 9 s on 16 vCPUs (AMD EPYC).", "Together these used 5.9 vCPU-minutes."]}}